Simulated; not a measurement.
{"formula": "C28H28N2Ni2O14", "space_group": "P-1", "property": "refractive index and optical absorption", "method": {"name": "r²SCAN+rVV10 by independent particles, moved to HSE06's gap, without excitons, local fields, phonons or spin–orbit coupling", "program": "dft", "known_error": "We have no test on magnets, and in our tests on 54 other crystals with direct gaps over 1.2 eV, it missed the refractive index measured below the gap by 3% on average."}, "notes": ["In a magnet one shift for all transitions is crude, and those within an ion's own shell, which colour many such crystals, are missing.", "The onsets share the error of HSE06's gap. In our tests on 44 magnetic insulators of 3d metals, HSE06 missed the measured gap, mostly an edge of absorption, by 0.7 eV on average, and was usually too wide.", "Coordinates of k are in the reciprocal axes of the conventional cell.", "The remaining notes are on the crystal's structure and ground state.", "Without a U, the gap in r²SCAN+rVV10 of a compound with moments on an open d shell can be several times too narrow.", "r²SCAN+rVV10 can choose the wrong magnetic order, or give one to a crystal that really has none."], "caution": "The crystal's structure or ground state is in some doubt; see the notes after the results.", "values": {"refractive_index_at_long_wavelengths": 1.76, "electronic_permittivity": 3.11, "refractive_index_at_589_nm": 1.81, "refractive_index_at_589_nm_by_polarisation": {"at 40° from c": 1.54, "at 25° from a": 1.88, "at 32° from b": 1.98}, "birefringence_at_long_wavelengths": 0.388, "birefringence_at_589_nm": 0.443, "abbe_number": 21, "onset_of_direct_absorption_at_1_per_μm_eV": 3.61, "onset_above_band_gap_eV": 0.0, "onset_of_direct_absorption_at_10_per_μm_eV": 3.72, "direct_absorption_at_589_nm_per_μm": 0, "efficiency_of_an_ideal_solar_cell_0.5_μm_thick_by_direct_absorption_percent": 0.8}, "structure": {"cell": {"a": 6.534, "b": 9.679, "c": 11.561, "alpha": 96.58, "beta": 109.01, "gamma": 100.47}, "sites": [["N", "2i", 0.0521, 0.3436, 0.1648], ["H", "2i", 0.0887, 0.8186, 0.4707], ["H", "2i", 0.1631, 0.1693, 0.6452], ["H", "2i", 0.1065, 0.0223, 0.4001], ["H", "2i", 0.2555, 0.5107, 1.0028], ["H", "2i", 0.2761, 0.5011, 0.4461], ["H", "2i", 0.317, 0.3933, 0.9158], ["H", "2i", 0.3029, 0.7862, 0.6592], ["H", "2i", 0.2741, 0.7227, 0.8506], ["H", "2i", 0.3123, 0.0222, 0.7752], ["H", "2i", 0.3226, 0.9674, -0.0393], ["H", "2i", 0.3527, 0.1587, 0.0528], ["H", "2i", 0.3775, 0.3911, 0.172], ["H", "2i", 0.4672, 0.5856, 0.4082], ["H", "2i", 0.3966, 0.2314, 0.4272], ["Ni", "2i", 0.0576, 0.547, 0.227], ["C", "2i", 0.0117, 0.0712, 0.0352], ["C", "2i", 0.0371, 0.2316, 0.6202], ["C", "2i", 0.1387, 0.7563, 0.8715], ["C", "2i", 0.1501, 0.3787, 0.6095], ["C", "2i", 0.1642, 0.8919, 0.9343], ["C", "2i", 0.2096, 0.1763, 0.0744], ["C", "2i", 0.2243, 0.3086, 0.1398], ["C", "2i", 0.2325, 0.8783, 0.2991], ["C", "2i", 0.2354, 0.011, 0.3625], ["C", "2i", 0.4319, 0.88, 0.67], ["C", "2i", 0.4378, 0.0107, 0.7349], ["C", "2i", 0.396, 0.8657, 0.2461], ["C", "2i", 0.4096, 0.735, 0.1669], ["C", "2i", 0.4011, 0.1307, 0.378], ["O", "2i", 0.0682, 0.7612, 0.2883], ["O", "2i", 0.1395, 0.4902, 0.6717], ["O", "2i", 0.234, 0.4684, 0.9172], ["O", "2i", 0.2501, 0.3735, 0.5334], ["O", "2i", 0.3082, 0.5711, 0.3949], ["O", "2i", 0.2613, 0.6183, 0.1401], ["O", "2i", 0.4334, 0.2531, 0.8731]], "relaxed_in": "r²SCAN+rVV10", "starting_structure": "a measured one from the Crystallography Open Database"}, "ground_state": {"method": "r²SCAN+rVV10", "program": "dft", "energy_above_hull_meV_per_atom": 176, "magnetic_order": "antiferromagnetic", "kind_of_order_is_decided_in_this_method": false}, "notes_on_the_results": {"notes": ["Every transition is moved up by 1.18 eV, which makes the least direct gap 3.61 eV, as in HSE06. That is also its band gap.", "The transition across r²SCAN+rVV10's least direct gap, at the zone-boundary point k = (0.5, −0.5, 0), is forbidden or nearly so: its Kane energy 2|p|²/m is under 0.01 eV. The first transition at that point whose mean Kane energy is 1 eV or more lies 1.84 eV higher.", "Some polarisation reaches 1 per μm at 3.61 eV, and at 3.83 eV all of them do, a spread of 0.22 eV. The first polarisation lies at 28° from b and the last at 27° from c, 81° apart.", "Up to 11 eV, the mean ε₂, smoothed by 0.1 eV, has 6 peaks, of which the lowest in energy and the most prominent are 0.90 at 3.8 eV, 3.0 at 5.3 eV, 3.0 at 5.8 eV and 2.7 at 6.9 eV.", "The remaining notes are on the crystal's structure and ground state.", "The crystal's relaxation moved far from the starting structure.", "The magnetic order is undecided, since the lowest states are too close to rank with confidence.", "The gap depends on the order: in r²SCAN+rVV10 and on the same k-points, another state, with a net moment of 2.0 μB per formula unit, has a gap that is 0.06 eV narrower."]}, "run_times": {"this_property": ["HSE06 single point with band energies (74 atoms, 12 k-points, bands at 6 k-points, spin-polarised): 2.6 min on 32 vCPUs (Intel Xeon).", "r²SCAN+rVV10 single point with independent-particle optics (74 atoms, 72 k-points, 36-point k-mesh for the optics, 314 bands, k·p interpolation between the k-points, spin-polarised): 7.2 min on 16 vCPUs (Intel Xeon).", "r²SCAN+rVV10 single point with independent-particle optics (74 atoms, 72 k-points, 1 k-point for the optics, 104 empty bands, spin-polarised): 7.2 min on 16 vCPUs (Intel Xeon).", "Together these used 5.2 vCPU-hours."]}}